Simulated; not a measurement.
{"formula": "Pd4InSn12", "space_group": "Im-3", "property": "orbital make-up of the electronic states", "method": {"name": "r²SCAN, with Löwdin's projections of the states", "program": "our DFT code", "known_error": "In our tests on 61 crystals, our DFT code and VASP agreed within 0.05 eV on a centre and 1 point on a share nine times in ten, but another choice of orbitals often changes a share by 10 to 60% of itself, and typically moves a centre by 0.1 eV, or by 0.3 for an early metal's d and 0.7 for a metal's p."}, "notes": ["Our DFT code projects the states on free atoms' orbitals, made orthogonal by Löwdin's method, and our own script averages over energy, so counts and shares are approximate.", "A shell's centre is the mean energy of the middle 80% of its filled states, over all its element's atoms, and its marks are the means around their 10% and 90% points. Its count includes its share of the bonds, so a formally empty shell has one too.", "Energies are from the Fermi level, and states are counted down to −12 eV, or −17 for In 5s, In 5p, Sn 5s and Sn 5p. A shell may have gaps between its marks, so its centre is a mean and needn't be a level. Weight in a distant band can pull a mark far out, and the centre too.", "Densities of states are of both spins, and are converged to about 5%, except beside narrow peaks and in dips. Those at the Fermi level are averaged over about 0.1 eV, so beside a steep edge they take in its tail.", "The rest of the states lies in shells that aren't named, such as most elements' outer s, or in no orbital, as between the atoms. Most metals' empty p shells aren't projected on, so their neighbours' counts and shares take in part of that weight.", "These states are calculated without spin–orbit coupling, which would split In 5p and Sn 5p.", "The remaining notes are on the crystal's structure and ground state.", "r²SCAN puts grey tin, the reference for Sn, about 0.1 eV per atom too far below white tin, the metal (against the real difference in Mehl et al., arXiv:2010.07168). So a metal's formation energy can be about 0.1 eV too high for each Sn atom, as our fit to measured intermetallics also finds, with a wide scatter. That changes its energy above the hull only where elemental Sn is a competing phase."], "structure": {"cell": {"a": 9.486}, "sites": [["Pd", "8c", 0.25, 0.25, 0.25], ["In", "2a", 0, 0, 0], ["Sn", "24g", 0, 0.1581, 0.3407]], "relaxed_in": "r²SCAN", "starting_structure": "a calculated one from the Alexandria database"}, "values": {"filled_shells": {"Pd 4d": {"electrons_per_atom": 9.3, "centre_eV": -3.61, "lower_mark_eV": -5.1, "upper_mark_eV": -2.4}, "In 5s": {"electrons_per_atom": 1.7, "centre_eV": -3.8, "lower_mark_eV": -6.8, "upper_mark_eV": -0.9}, "In 5p": {"electrons_per_atom": 1.3, "centre_eV": -3.93, "lower_mark_eV": -8.8, "upper_mark_eV": -0.9}, "Sn 5s": {"electrons_per_atom": 1.5, "centre_eV": -6.88, "lower_mark_eV": -9.4, "upper_mark_eV": -2.2}, "Sn 5p": {"electrons_per_atom": 2.4, "centre_eV": -2.75, "lower_mark_eV": -7.2, "upper_mark_eV": -0.4}}, "states_at_the_fermi_level_per_eV_per_atom": 0.38, "mean_states_per_eV_per_atom_in_ranges_from_the_fermi_level": {"−1.5 to 0 eV": 0.54, "−0.3 to 0 eV": 0.43, "0 to 0.3 eV": 0.46, "0 to 1.5 eV": 0.36}, "shares_at_the_fermi_level_percent": {"Sn 5p": 81, "Sn 5s": 8, "Pd 4d": 5, "In 5p": 1, "In 5s": 1, "the rest": 4}, "states_at_the_fermi_level_per_eV_per_atom_of_its_element": {"Pd 4d": 0.077, "In 5s": 0.059, "In 5p": 0.085, "Sn 5s": 0.043, "Sn 5p": 0.43}}, "ground_state": {"method": "r²SCAN", "program": "our DFT code", "energy_above_hull_meV_per_atom": 98, "magnetic_order": "none"}, "notes_on_the_results": {"notes": ["Within 1.5 eV of the Fermi level the density of states, per eV and atom and averaged over about 0.1 eV, is highest (0.64) at −0.50 eV. Within 1.5 eV of the Fermi level it is lowest (0.18) at +1.00 eV."]}, "run_times": {"this_property": ["Our DFT code, r²SCAN single point with density of states (17 atoms, 6×6×6 k-mesh, 10×10×10 k-mesh for the density of states): 45 s on 16 vCPUs (Intel Xeon)."]}}